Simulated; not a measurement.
{"material": "amorphous Sn₄₉In₃₅Ge₁₆ oxide", "nominal_atomic_percent": {"Ge": 5.66, "In": 12.39, "O": 64.6, "Sn": 17.35}, "how_its_cells_were_made": "The learned potential PET-MAD-S 1.6 cooled 6 melts of about 98 atoms (starting temperature 3500 to 4000 K) at 77 to 89 K/ps, with its pressure corrected to DFT's, to 45% of their starting temperature, and then to 300 K in a few ps. VASP, in r²SCAN+rVV10 without spin, then relaxed each glass's atoms and volume at 0 K. Springs kept the hot anions from pairing. So fast a quench leaves more disorder than a real glass has, and the composition may really crystallise or unmix.", "cell": "Number 2 of 6. One cell's values scatter about the glass's.", "atoms_in_the_cell": {"Ge": 5, "In": 12, "O": 62, "Sn": 17}, "structure": {"method": "A learned potential's quench, last relaxed in r²SCAN+rVV10 by our DFT code.", "cubic_cell_side_angstrom": 10.696, "positions_angstrom": {"Ge": [[8.81, 8.2, 2.53], [9.2, 1.91, 1.06], [4.55, 7.68, 7.93], [7.76, 6.94, 8.58], [4.13, 3.33, 5.86]], "In": [[6.15, 5.22, 3.78], [7.93, 5.22, 0.55], [5.66, 2.87, 1.15], [3.42, 5.45, 1.05], [1.01, 10.21, 2.06], [0.92, 4.32, 7.46], [3.96, 0.49, 4.45], [6.79, 0.71, 6.19], [9.3, 9.55, 10.55], [9.7, 9.66, 7.31], [6.53, 8.36, 5.58], [2.11, 2.93, 10.16]], "O": [[7.64, 2.3, 7.28], [3.54, 4.96, 5.41], [9.17, 0.21, 8.9], [5.82, 10.1, 4.4], [4.59, 7.29, 1.42], [8.26, 9.8, 1.96], [4.83, 3.31, 7.77], [6.04, 0.04, 8.05], [2.93, 1.29, 8.87], [0.15, 8.7, 5.81], [2.46, 7.61, 7.93], [7.95, 1.03, 4.27], [6.37, 6.35, 10.04], [9.24, 2.93, 10.37], [3.39, 2.51, 4.18], [1.87, 3.88, 1.32], [9.58, 3.95, 7.51], [9.96, 2.65, 2.47], [9.0, 6.08, 9.66], [9.14, 3.49, 4.86], [2.37, 1.31, 1.48], [8.48, 8.16, 4.23], [10.43, 8.5, 1.84], [5.07, 1.23, 2.55], [2.71, 6.17, 2.86], [4.91, 1.36, 10.56], [4.27, 5.97, 8.09], [1.15, 4.77, 9.43], [3.22, 9.74, 2.92], [5.69, 9.75, 1.32], [0.63, 2.24, 8.69], [6.36, 7.68, 7.59], [1.24, 9.93, 8.02], [2.47, 7.71, 4.75], [10.34, 1.12, 6.43], [7.16, 5.24, 7.93], [4.76, 1.56, 6.1], [10.25, 0.51, 0.8], [2.41, 0.01, 5.77], [7.66, 7.24, 1.57], [4.98, 4.47, 2.23], [2.05, 6.87, 0.16], [2.32, 2.94, 6.63], [10.51, 6.34, 3.83], [0.89, 3.98, 4.0], [5.98, 3.85, 5.36], [4.4, 8.5, 9.55], [2.37, 9.78, 0.41], [4.29, 8.7, 6.5], [8.01, 5.84, 5.3], [9.99, 5.36, 1.29], [7.51, 1.62, 1.45], [7.78, 4.57, 2.58], [3.99, 4.04, 10.31], [7.67, 8.51, 9.76], [7.95, 9.74, 6.24], [9.05, 7.52, 7.43], [5.52, 7.18, 4.16], [6.71, 3.75, 10.29], [0.79, 0.96, 3.65], [0.69, 5.95, 6.24], [0.09, 8.22, 9.79]], "Sn": [[4.86, 1.44, 8.51], [9.31, 2.19, 8.48], [2.13, 8.51, 9.65], [3.85, 7.79, 3.23], [0.19, 6.21, 10.43], [5.46, 4.75, 9.02], [9.68, 7.04, 5.55], [3.98, 0.1, 1.12], [9.81, 1.65, 4.54], [1.63, 1.13, 7.3], [6.05, 8.09, 0.27], [1.89, 2.66, 2.89], [7.83, 4.14, 6.38], [1.85, 5.72, 4.59], [2.13, 8.81, 6.37], [6.82, 0.19, 2.78], [9.71, 4.61, 3.17]]}}, "density": {"method": "The volume that VASP's r²SCAN+rVV10 gave after the learned potential's quench.", "known_error": "It was 4% from the measured density (root mean square) in 45 oxide glasses and dense films.", "g_per_cm3": 6.45}, "thermal_conductivity": {"method": "Calculated by the harmonic theory of Allen and Feldman, in r²SCAN+rVV10 without spin, by our plane-wave PAW DFT code. That relaxed the cell's atoms again at its volume, to 0.003 eV/Å, and found its force constants by perturbation theory, at 500 eV and Γ. They were interpolated to 4×4×4 wavevectors, with the long-ranged forces of the Born charges. A mode's diffusivity sums its couplings to the others by the heat flux, and we gave that sum's delta function a Gaussian's standard deviation of 1.1 meV, which is four spacings of the lower half of the modes. The modes have Bose–Einstein statistics, and the structure is frozen at every temperature. Anharmonicity, the long free paths of sound waves, any electrons' heat and a film's interfaces are left out.", "known_error": "It usually reads low, and it failed its check on films. For about 55 bulk oxide glasses at room temperature, it gave a median 0.8 of the measured value, and 0.65 to 1.1 for eight in ten. About a quarter of those were measured as diffusivities, which we multiplied by our own heat capacities. For 19 oxide and nitride films the median was 0.8 too, but that range was 0.5 to 1.6, and it predicted the changes between one laboratory's films no better than assuming none. In–Zn and In–Ga–Zn oxides read 0.45 to 0.75, and no oxide of Hf or Zr could be checked. Other temperatures are nearly unchecked, and the cold values can be much lower still, as Si₃N₄'s was at 100 K.", "at_300_k_w_per_m_k": 0.771, "along_x_y_and_z_at_300_k_w_per_m_k": [0.771, 0.752, 0.789], "by_temperature_w_per_m_k": {"100 K": 0.423, "150 K": 0.561, "200 K": 0.657, "250 K": 0.723, "300 K": 0.771, "400 K": 0.829, "500 K": 0.861, "600 K": 0.88}}, "dielectric_response": {"method": "Perturbation theory in r²SCAN+rVV10 by our DFT code, on a shifted 2×2×2 mesh, with the ions' part from the harmonic modes at Γ. One soft mode can dominate that part in a cell.", "known_error": "These weren't themselves checked against measurements. In 356 oxide cells both constants were a median 2% above those of a method in VASP, whose static constant erred by about 25% against measured oxides. That one was 1.6 to 1.8 times too high for five of nine films with much La or Zr, and only 0.4 to 0.6 of the four highest measured constants, those of Nb₂O₅, SrTa₂O₆, LaLuO₃ and a bismuth borate.", "electronic_dielectric_constant": 4.23, "static_dielectric_constant": 14.2, "mean_born_charges_e": {"Ge": 3.78, "In": 3.36, "O": -2.07, "Sn": 4.07}}, "run_times": ["r²SCAN+rVV10 relaxation, perturbation theory with a field and Allen–Feldman sums in our DFT code (96 atoms): 623 s on 16 vCPUs (AMD EPYC)."]}